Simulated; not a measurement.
{"formula": "Ag2GaBSe4", "space_group": "I-4", "property": "dielectric response", "method": {"name": "r²SCAN perturbation theory, at 0 K", "program": "dft"}, "notes": ["In our tests on crystals that have gaps under 1.5 eV and no Pb or Bi, the electronic permittivity was up to 40% off.", "The indices and the reflectance, at normal incidence, hold well below the gap and above the vibrations, and the polarisability is by Clausius and Mossotti's relation. A single permittivity is a mean over directions, and the single index and the reflectance follow from the mean electronic permittivity. The principal indices are listed lowest first, and the birefringence is their spread.", "Tensors have x along a and y in the plane of a and b, and a Born tensor is that of the atom at its site's listed position, with a row for each direction of the field. An element's sites are numbered in the structure's order.", "The listed frequencies are harmonic, at Γ and transverse, with each degenerate set given once. Stability away from Γ wasn't calculated.", "The static permittivity is for a cell that keeps its shape, so it leaves out any part from a piezoelectric strain.", "The remaining notes are on the crystal's structure and ground state.", "r²SCAN puts Cu's and Ag's filled d levels too high, so such a compound's gap is typically 0.6 to 1.1 eV too narrow, and can close."], "caution": "Some of these results are doubtful; see the notes after them.", "structure": {"cell": {"a": 5.883, "c": 10.154}, "sites": [["Ag", "2a", 0, 0, 0], ["Ag", "2c", 0, 0.5, 0.25], ["Ga", "2b", 0, 0, 0.5], ["B", "2d", 0, 0.5, 0.75], ["Se", "8g", 0.1935, 0.2786, 0.6366]], "relaxed_in": "r²SCAN", "starting_structure": "a calculated one from the Alexandria database"}, "values": {"static_permittivity": 10.7, "electronic_permittivity": 7.96, "ionic_permittivity": 2.74, "refractive_index": 2.82, "principal_refractive_indices": [2.779, 2.843, 2.843], "birefringence": 0.064, "reflectance_below_the_gap": 0.227, "electronic_polarisability_Å3_per_formula_unit": 29.3, "static_permittivity_tensor": [[11.0, 0, 0], [0, 11.0, 0], [0, 0, 10.1]], "electronic_permittivity_tensor": [[8.09, 0, 0], [0, 8.09, 0], [0, 0, 7.72]], "born_charges_e": [{"site": "Ag1", "mean": 1.15, "tensor": [[1.22, -0.11, 0], [0.11, 1.22, 0], [0, 0, 1.03]]}, {"site": "Ag2", "mean": 1.22, "tensor": [[1.42, 0.04, 0], [-0.04, 1.42, 0], [0, 0, 0.83]]}, {"site": "Ga", "mean": 2.76, "tensor": [[2.7, -0.23, 0], [0.23, 2.7, 0], [0, 0, 2.88]]}, {"site": "B", "mean": 1.82, "tensor": [[1.9, 0.41, 0], [-0.41, 1.9, 0], [0, 0, 1.68]]}, {"site": "Se", "mean": -1.74, "tensor": [[-1.63, 0.16, 0.23], [0.22, -1.98, -0.68], [0.23, -0.52, -1.6]]}], "infrared_active_frequencies_cm-1": [22, 57, 67, 97, 141, 158, 175, 195, 246, 246, 513, 536], "permittivity_that_each_adds": [0.19, 0.06, 0.0, 0.32, 0.59, 0.42, 0.2, 0.03, 0.18, 0.37, 0.11, 0.28], "other_optical_frequencies_cm-1": [162, 180, 232], "highest_polar_longitudinal_frequency_cm-1": 550}, "ground_state": {"method": "r²SCAN", "program": "dft", "energy_above_hull_meV_per_atom": 29, "magnetic_order": "none"}, "notes_on_the_results": {"notes": ["The k-mesh may be coarse for the vibrations. It wasn't refined further, since a small error in their forces would change the static permittivity by under 4%.", "The least direct gap is only 1.37 eV in r²SCAN, whose gaps are usually too narrow, so the electronic permittivity and the figures that follow from it may be too large. In our tests r²SCAN's ε∞ was 7% above measurement in GaAs, but 29% in Cu₂O, whose band edge has d states.", "Of the 2.74 that the ions add to the mean permittivity, 0.59 comes from the vibration at 141 cm⁻¹ (kinetic energy 61% Se, 27% Ag and 11% Ga), 0.42 from that at 158 cm⁻¹ (62% Se, 23% Ga and 15% Ag) and 0.37 from that at 246 cm⁻¹ (57% Se and 43% Ga). The lowest vibration that adds 0.1 or more is at 22 cm⁻¹ (65% Ag and 31% Se), and adds 0.19. The polar vibrations' mean frequency, weighted by what each adds and taken over inverse squares, is 74 cm⁻¹.", "The lowest optical vibration's kinetic energy is 65% Ag and 31% Se, and the highest one's 94% B."], "on_the_method": {"known_error": "In our tests against measurements, in r²SCAN, electronic permittivities over 5, in transition metals' compounds, were typically 16% too high (12 crystals), and static ones under 20 in those compounds were 13% off (10, mostly measured at room temperature)."}}, "run_times": {"this_property": ["r²SCAN DFPT Γ-point phonons, permittivity and Born charges with their ground state (8 atoms, 128 k-points, 432-point k-mesh for the density and further k-points of its own for the field's response): 77 s on 16 vCPUs (AMD EPYC)."]}}